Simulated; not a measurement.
{"formula": "HgCd3Te4", "space_group": "P-43m", "property": "vacancy", "of": {"defect": "Te vacancy", "ends_as": "Hg on Te's site beside a vacancy of Hg", "charge": 0}, "method": {"name": "r²SCAN+rVV10 supercell, relaxed in a fixed cell", "program": "dft", "known_error": "In 25 pure metals the vacancy's energy was 0.3 eV from the measured one on average and up to 1.1 eV off, and five vacancies other than O's in compounds with a gap were 0.2 to 1.1 eV too low; no alloy or metallic compound was checked, and of magnetic compounds only two oxides, whose O vacancies were 0.3 and 0.9 eV too high."}, "notes": ["It is in a supercell of 64 atoms that repeats every 13.0 Å.", "In the compound the chemical potential of Te is at most its element's, and wherever it is lower, the vacancy costs less by as much.", "Only the neutral defect was calculated, though in a crystal with a gap a charged one may cost less.", "The values leave out spin–orbit coupling.", "The remaining notes are on the crystal's structure and ground state.", "The ground state's two gaps alone don't show whether spin–orbit coupling has inverted the bands.", "Without spin–orbit coupling, a narrow gap in r²SCAN+rVV10 of a compound of Sb, Te, Hg or Tl can be too wide as well as too narrow.", "With spin–orbit coupling a gap in r²SCAN+rVV10 is usually too narrow, unless the bands are inverted, so it needn't be nearer the real one than the gap without."], "caution": "Some of these results are doubtful; see the notes after them.", "values": {"formation_energy_with_its_atom_put_in_its_element_eV": 2.15, "element_as": "trigonal Te (space group P3_121)", "change_of_net_moment_muB": 0.0}, "structure": {"cell": {"a": 6.519}, "sites": [["Hg", "1a", 0, 0, 0], ["Cd", "3c", 0, 0.5, 0.5], ["Te", "4e", 0.2506, 0.2506, 0.2506]], "relaxed_in": "r²SCAN+rVV10", "starting_structure": "an ordered model of a disordered alloy, made by putting other elements into a structure from the Materials Project or the Crystallography Open Database and relaxing it with the learned potential PET-OMat"}, "ground_state": {"method": "r²SCAN+rVV10", "program": "dft", "energy_above_hull_meV_per_atom": 4, "magnetic_order": "none"}, "notes_on_the_results": {"notes": ["With no atom moved, it would take 3.26 eV in a run without spin, and perhaps far less with spin.", "Relaxing moves the nearest atoms: 3 Cd by 0.31 Å outwards on average; 1 Hg by 2.20 Å inwards. One Hg atom moves into the empty site and leaves its own, so the defect is an antisite beside a vacancy of Hg. The distances that shorten by 0.4 Å or more, to under 3.6 Å, are 3 Cd–Hg from 4.61 to 3.38 Å.", "The crystal's gap in r²SCAN+rVV10 is 0.71 eV, and the vacancy leaves no level deep in it, and no free electrons or holes. Its filled levels lie in the valence band or near it, so any electrons that it frees lie that low, which doesn't rule out a deep donor.", "A learned potential (PET-OMat) gave DFT its first guess. It also pushed the atoms around this vacancy to look for other minima, and the lowest that it reached in that way led DFT to a higher form. From the undistorted crystal, DFT reached the same energy. Also relaxed: the same site from a pushed guess, 0.45 eV higher (its largest move is Cd's 0.85 Å and its shortest new contact is Cd–Cd at 3.14 Å)."]}, "run_times": {"this_property": ["The learned potential PET-OMat, relaxations of a supercell with a vacancy (63 atoms, 1 defect position): 37 s on 16 vCPUs (AMD EPYC).", "r²SCAN+rVV10 relaxation in a fixed cell, 4 runs (4 k-points): from 28 s (63 atoms, 5 steps) to 83 s (63 atoms, 15 steps) on 16 vCPUs (AMD EPYC), summing to 3.1 min.", "r²SCAN+rVV10 single point, 8 runs (63 atoms): from 21 s (4 k-points) to 94 s (3×3×3 k-mesh) on 16 vCPUs (AMD EPYC), summing to 5.5 min.", "r²SCAN+rVV10 single point, 2 runs (8 atoms): 6 s (32 k-points) and 11 s (6×6×6 k-mesh) on 4 vCPUs (AMD EPYC).", "Together these used 2.5 vCPU-hours.", "Its runs, timed or not, include those on the perfect crystal, but not any shared ones behind its element's energy."]}}